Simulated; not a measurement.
{"formula": "Ba2Zn3Al4Si", "space_group": "P-4m2", "property": "plasma frequency and Fermi velocity", "method": {"name": "r²SCAN", "program": "The DFT code and BoltzTraP2 26.3.1", "known_error": "In our tests on 28 metals, its plasma frequencies missed the measured ones by 13% in the median and were mostly too high, most of all in the magnets Fe and FeSn, at 1.7 and 2.6 times the measured."}, "notes": ["BoltzTraP2 interpolated the bands from 594 irreducible k-points. The sums over the Fermi surface are at 300 K, without spin–orbit coupling. The plasma frequency is Drude's, unscreened. All electrons are taken to have one mean free path λ, which isn't calculated. Correlations that make electrons heavier are left out."], "structure": {"cell": {"a": 4.457, "c": 11.121}, "sites": [["Ba", "2g", 0, 0.5, 0.2437], ["Zn", "1a", 0, 0, 0], ["Zn", "2g", 0, 0.5, 0.6314], ["Al", "1c", 0.5, 0.5, 0.5], ["Al", "1d", 0, 0, 0.5], ["Al", "2g", 0, 0.5, 0.8753], ["Si", "1b", 0.5, 0.5, 0]], "relaxed_in": "r²SCAN", "starting_structure": "a calculated one from the Alexandria database"}, "values": {"plasma_frequency_eV": 3.66, "rms_fermi_velocity_1e5_m_per_s": 6.02, "resistivity_times_mean_free_path_1e-16_ohm_m2": 24.3, "lowest_plasma_frequency_eV": 2.46, "highest_plasma_frequency_eV": 4.13, "resistivity_times_mean_free_path_along_best_axis_1e-16_ohm_m2": 19.7, "resistivity_times_mean_free_path_along_worst_axis_1e-16_ohm_m2": 45.5}, "ground_state": {"method": "r²SCAN", "program": "dft", "energy_above_hull_meV_per_atom": 46, "magnetic_order": "none"}, "notes_on_the_results": {"notes": ["The plasma frequency is 4.13 eV in the ab plane and 2.46 along c, with a root mean square of 3.66. On their own k-mesh, these sums have 0.31 states per eV and atom at the Fermi level.", "The resistivity times λ is 19.7 × 10⁻¹⁶ Ω m² in the ab plane and 45.5 along c, with a harmonic mean of 24.3."]}, "run_times": {"this_property": ["r²SCAN single point with band energies (10 atoms, 196 k-points, bands at 50 k-points): 19 s on 4 vCPUs (AMD EPYC).", "r²SCAN single point with band energies, 6 runs (10 atoms, 196 k-points): from 8 s (bands at 105 k-points) to 19 s (bands at 594 k-points) on 16 vCPUs (AMD EPYC), summing to 80 s.", "BoltzTraP2, band interpolation and Boltzmann transport, 4 runs (10 atoms, 5 bands): from 3 s (50 irreducible k-points) to 6 s (594 irreducible k-points) on 4 vCPUs (AMD EPYC), summing to 18 s.", "Together these used 24 vCPU-minutes."]}}